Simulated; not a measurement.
{"formula": "Cd4ZnS5", "space_group": "R3m", "property": "Seebeck coefficient against doping and temperature", "of": {"carriers": "holes"}, "method": {"name": "Boltzmann equation at a constant relaxation time, on r²SCAN's bands with spin–orbit coupling", "program": "The DFT code and BoltzTraP2 26.3.1", "known_error": "In our only tests with gaps over 1 eV in r²SCAN, on three oxides and TiCoSb, whose gaps reach 2.2 eV, it fell short of all 14 measured coefficients, typically by a third. Our checks add no k-points between the lines that a note describes, so a value can occasionally be off by several times what they show, above all where many bands cross near an edge, as in a supercell."}, "notes": ["Each mass is that of one parabolic band with as many holes and the same conductivity or Seebeck coefficient.", "The values without an axis are for grains of all orientations side by side.", "While one sign of carrier conducts, the coefficient depends on how the relaxation time changes with energy, and not on its length. The second set of values has scattering in proportion to the density of states, which in doped crystals missed measurements by more, nearly always falling short, and sometimes had the wrong sign.", "Doping only moves the Fermi level in the static crystal's bands, which is crude at 10²¹ per cm³. Phonon drag and polarons are left out, and whether the crystal can be so doped or so heated isn't calculated.", "The remaining notes are on the crystal's structure and ground state.", "The gap in r²SCAN is typically 20 to 30% too narrow, by our tests."], "structure": {"cell": {"a": 4.078, "c": 50.371}, "sites": [["Cd", "3a", 0, 0, 0], ["Cd", "3a", 0, 0, 0.1963], ["Cd", "3a", 0, 0, 0.4019], ["Cd", "3a", 0, 0, 0.5981], ["Zn", "3a", 0, 0, 0.7988], ["S", "3a", 0, 0, 0.0503], ["S", "3a", 0, 0, 0.2465], ["S", "3a", 0, 0, 0.4524], ["S", "3a", 0, 0, 0.6484], ["S", "3a", 0, 0, 0.8449]], "relaxed_in": "r²SCAN", "starting_structure": "a calculated one from the Alexandria database"}, "values": {"net_doping_per_cm3": [1e+18, 1e+19, 1e+20, 1e+21], "seebeck_coefficient_microvolt_per_K": {"300 K": [554, 358, 177, 71], "600 K": [669, 472, 281, 126], "900 K": [737, 539, 344, 169]}, "seebeck_coefficient_with_scattering_by_density_of_states_microvolt_per_K": {"300 K": [474, 282, 122, 39], "600 K": [593, 396, 210, 78], "900 K": [660, 464, 271, 113]}, "seebeck_coefficient_by_axis_microvolt_per_K": {"a": {"300 K": [554, 358, 175, 67], "600 K": [662, 465, 273, 121], "900 K": [730, 532, 337, 164]}, "c": {"300 K": [558, 363, 200, 88], "600 K": [715, 518, 327, 148], "900 K": [774, 576, 379, 186]}}, "conductivity_over_relaxation_time_1e18_per_ohm_m_s": {"300 K": [0.025, 0.24, 2.3, 20], "600 K": [0.022, 0.22, 2.1, 20], "900 K": [0.021, 0.21, 2.1, 20]}, "conductivity_over_relaxation_time_by_axis_1e18_per_ohm_m_s": {"a": {"300 K": [0.033, 0.33, 3.1, 25], "600 K": [0.028, 0.28, 2.7, 25], "900 K": [0.026, 0.26, 2.6, 25]}, "c": {"300 K": [0.0076, 0.075, 0.68, 11], "600 K": [0.0085, 0.086, 0.88, 11], "900 K": [0.01, 0.1, 1.0, 12]}}, "undoped_seebeck_coefficient_microvolt_per_K": {"900 K": -664}, "undoped_seebeck_coefficient_with_scattering_by_density_of_states_microvolt_per_K": {"900 K": -885}, "undoped_seebeck_coefficient_by_axis_microvolt_per_K": {"a": {"900 K": -601}, "c": {"900 K": -802}}, "undoped_conductivity_over_relaxation_time_1e18_per_ohm_m_s": {"900 K": 0.0003}, "undoped_conductivity_over_relaxation_time_by_axis_1e18_per_ohm_m_s": {"a": {"900 K": 0.00031}, "c": {"900 K": 0.00028}}, "undoped_carriers_of_each_sign_per_cm3": {"900 K": 1800000000000000.0}, "fermi_level_below_the_valence_band_top_eV": {"300 K": [-0.1, -0.04, 0.04, 0.19], "600 K": [-0.26, -0.14, -0.01, 0.17], "900 K": [-0.45, -0.27, -0.08, 0.15]}, "conductivity_mass_in_electron_masses": {"300 K": [1.1, 1.2, 1.2, 1.4], "600 K": [1.3, 1.3, 1.3, 1.4], "900 K": [1.4, 1.4, 1.4, 1.4]}, "seebeck_mass_in_electron_masses": {"300 K": [1.6, 1.6, 1.7, 2.4], "600 K": [2.0, 2.0, 2.0, 2.4], "900 K": [2.2, 2.2, 2.2, 2.4]}, "highest_power_factor_over_relaxation_time_1e10_W_per_m_K2_s": {"300 K": 10, "600 K": 32, "900 K": 58}, "doping_at_that_power_factor_per_cm3": {"300 K": 1e+21, "600 K": 1e+21, "900 K": 1e+21}, "seebeck_coefficient_at_that_power_factor_microvolt_per_K": {"300 K": 71, "600 K": 126, "900 K": 169}, "with_a_coefficient_of_at_least_100_microvolt_per_K": {"highest_power_factor_over_relaxation_time_1e10_W_per_m_K2_s": {"300 K": 8.5}, "doping_at_that_power_factor_per_cm3": {"300 K": 4e+20}, "seebeck_coefficient_at_that_power_factor_microvolt_per_K": {"300 K": 100}}, "gap_of_these_bands_eV": 1.6}, "ground_state": {"method": "r²SCAN", "program": "dft", "energy_above_hull_meV_per_atom": 24, "magnetic_order": "none"}, "notes_on_the_results": {"notes": ["The bands have a gap of 1.60 eV, against a gap of 1.62 eV without spin–orbit coupling.", "The sums count the calculated bands' states within 1.2 eV of the band edges, with BoltzTraP2's limit on the Fermi function's argument (fd._FD_XMAX) set to 60. For the second set, our script finds the mean squared velocity at each energy in bins of 0.005 meV, on up to eight randomly shifted k-meshes.", "BoltzTraP2 interpolated the bands from 618 k-points that symmetry leaves distinct, and misses further points near the edges by about 1 meV. The crystal's lattice planes lie up to 16.8 Å apart, so each k-point near a band edge was put on a line of 16 across the zone, at right angles to those planes. As a check, the sums were repeated with lines of half as many, and with a Fourier series that is smoother from one line to the next, each time with other random shifts. That changes the given tables of Seebeck coefficients and conductivities by 3% or less, with a coefficient's size taken as at least 86 μV/K and at most 500.", "The undoped values hang on the gap, and the coefficient above all on the assumption that electrons and holes have the same relaxation time. At 900 K they hold only for a perfect crystal, since a real one's defects can outnumber so few carriers. At 300 and 600 K so few carriers cross the gap that they aren't given.", "The highest power factor is sought among the dopings of 10¹⁷ to 10²¹ per cm³ that give the coefficient the carriers' own sign, and leave the Fermi level within 0.5 eV of the gap. At 300, 600 and 900 K it is still rising at one of those limits. At 300 K its coefficient is under 100 μV/K in size, so the carriers' own conduction of heat would leave a poor thermoelectric."]}, "run_times": {"this_property": ["r²SCAN+SOC single point with band energies, 6 runs (10 atoms, 49 k-points): from 16 s (bands at 27 k-points) to 1.8 min (bands at 180 k-points) on 16 vCPUs, summing to 5.7 min.", "BoltzTraP2, band interpolation and Boltzmann transport, 3 runs (10 atoms, 28 bands): from 26 s (318 irreducible k-points) to 60 s (618 irreducible k-points) on 4 vCPUs (AMD EPYC), summing to 2.1 min.", "Together these used 99 vCPU-minutes."]}}